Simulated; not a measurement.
{"series": "Loss of H from MH3(SiH3) as a radical, in the gas", "what_changes": "the central atom, M", "about": "These values are gathered from the members' own records, and the series may have further members that aren't given here. A pair of members is compared in the methods that have both. The methods disagree on it if two put it in opposite orders, each by more than any stated margin, and it's otherwise too close to tell if one is within that margin. Signs are counted likewise. A percentage is null where the mean size is within the margin. Agreement between methods doesn't show that they're right.", "quantities": [{"quantity": "the reaction's enthalpy at 298 K, in kJ/mol", "methods_and_checks": ["Single points, in Gaussian bases, on PBE0-D3(BJ) structures, with shared vibrational and spin–orbit terms. CCSD(T) is in a triple-zeta basis, with MP2's correction to quadruple zeta. A member may never have been made. The check that follows covers only the members that are marked as within it. On 36 measured main-group bond enthalpies (nearly all to H, halogens or alkyls, and none of them to Ga or In), ωB97M-V is off by a mean of 10 kJ/mol (3.1%), and passes the marks that were set beforehand."], "members": [{"member": "SiH3(SiH3)", "note": "It's within the check.", "ωB97M-V": 374.2, "PBE0-D3(BJ)": 353.7, "r²SCAN-D4": 354.0, "ωB97M(2)": 374.3, "CCSD(T)": 371.6}, {"member": "GeH3(SiH3)", "note": "It's within the check.", "ωB97M-V": 339.7, "PBE0-D3(BJ)": 329.9, "r²SCAN-D4": 331.4, "ωB97M(2)": 344.9, "CCSD(T)": 344.4}, {"member": "SnH3(SiH3)", "note": "It's within the check.", "ωB97M-V": 309.3, "PBE0-D3(BJ)": 298.3, "r²SCAN-D4": 298.7, "ωB97M(2)": 311.7, "CCSD(T)": 311.2}], "agreement": {"margin": 4.0, "all methods": {"on_each_member's_sign": {"agree": 3, "disagree": 0}, "on_each_pair's_order": {"agree": 3, "disagree": 0}}, "PBE0-D3(BJ) against ωB97M-V": {"on_each_member's_sign": {"agree": 3, "disagree": 0}, "on_each_pair's_order": {"agree": 3, "disagree": 0}, "mean_difference": -13.8, "mean_absolute_difference_as_percent_of_the_mean_size": 4.0, "mean_absolute_difference_in_changes_between_members_as_percent_of_their_mean_size": 16.5}, "r²SCAN-D4 against ωB97M-V": {"on_each_member's_sign": {"agree": 3, "disagree": 0}, "on_each_pair's_order": {"agree": 3, "disagree": 0}, "mean_difference": -13.0, "mean_absolute_difference_as_percent_of_the_mean_size": 3.8, "mean_absolute_difference_in_changes_between_members_as_percent_of_their_mean_size": 18.3}, "ωB97M(2) against ωB97M-V": {"on_each_member's_sign": {"agree": 3, "disagree": 0}, "on_each_pair's_order": {"agree": 3, "disagree": 0}, "mean_difference": 2.57, "mean_absolute_difference_as_percent_of_the_mean_size": 0.8, "mean_absolute_difference_in_changes_between_members_as_percent_of_their_mean_size": 7.9}, "CCSD(T) against ωB97M-V": {"on_each_member's_sign": {"agree": 3, "disagree": 0}, "on_each_pair's_order": {"agree": 3, "disagree": 0}, "mean_difference": 1.33, "mean_absolute_difference_as_percent_of_the_mean_size": 0.9, "mean_absolute_difference_in_changes_between_members_as_percent_of_their_mean_size": 11.2}}}, {"quantity": "the length of the bond that breaks, in Å", "methods_and_checks": ["Relaxed in PBE0-D3(BJ), in the DFT code. On 33 measured gas-phase bond lengths, PBE0-D3(BJ) is off by a mean of 0.009 Å (0.5%), and passes the marks that were set beforehand."], "members": [{"member": "SiH3(SiH3)", "PBE0-D3(BJ)": 1.487}, {"member": "GeH3(SiH3)", "PBE0-D3(BJ)": 1.529}, {"member": "SnH3(SiH3)", "PBE0-D3(BJ)": 1.709}]}]}